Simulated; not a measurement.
{"series": "X–F + H₂O → X–OH + HF (X is the site's own atom), at the dangling bond that H106 leaves in a stack of SiO₂ on Si(001) (model 3), and in stacks of the same bonding, by the channel's share of Ge", "what_changes": "the channel's share of Ge", "about": "These values are gathered from the members' own records, and the series may have further members that aren't given here. A pair of members is compared in the methods that have both. The methods disagree on it if two put it in opposite orders, each by more than any stated margin, and it's otherwise too close to tell if one is within that margin. Signs are counted likewise. A percentage is null where the mean size is within the margin. Agreement between methods doesn't show that they're right.", "quantities": [{"quantity": "the barrier from the start, in eV", "methods_and_checks": [{"for": ["25%: a dangling bond on Si, backed by two Si and one Ge (a centre of the Pb family), with Si₀.₇₅Ge₀.₂₅"], "about": "Plane-wave PAW DFT, with waves that fade out about a cutoff of 510 eV and end at 561, the one k-point (¼, ¼, ¼) and 0.01 eV of Gaussian smearing. A learned potential proposed each route, and r²SCAN and HSE06 each relaxed its ends and its elastic band, unless a member's note says otherwise. The other hybrids are single points on HSE06's path, and the other functionals on r²SCAN's. Each member has its own lowest route, so the partner atoms can differ, as well as what the series changes. A route has a start and an end. Each is this route's own local minimum, with the reactants or the products side by side, and their lowest form can lie well under it. A site alone was relaxed once from the clean stack's structure, with no search for lower forms. Against 10 measured activation energies of H₂'s reaction with dangling bonds and of the H's loss, with zero-point terms, HSE06 was 0.35 eV off on average (16% of their size). That missed our marks, but beat predicting no change between like cases. The others' mean misses were: HISS 0.36 eV (17%), r²SCAN 0.39 eV (18%). At the Si and Ge of a channel, its barriers counted from H₂ in the gas were on average 0.33 eV too low (21%), and its energies to free an H atom 0.48 eV too high (18%). Some of the measured barriers count from H₂ dissolved in the oxide, which could move that first error by 0.1 eV (6%) either way. Those are all in Si, SiGe, SiC or SiO₂, and no other material's, passivant's or step's energy was checked. On SiO₂ on strained Si₀.₇₅Ge₀.₂₅(001): The disorder of so small a cell leaves a built-in field of about 0.5 V/nm in the film, in HSE06, which shifts its levels with depth. The alloy's order has two planes of pure Si and two of half Ge in turn, which a trend with depth will follow. The three planes beside interface 2 have no Ge."}, {"for": ["50%: a dangling bond on Si, backed by two Si and one Ge (a centre of the Pb family), with Si₀.₅Ge₀.₅"], "about": "Plane-wave PAW DFT, with waves that fade out about a cutoff of 510 eV and end at 561, the one k-point (¼, ¼, ¼) and 0.01 eV of Gaussian smearing. A learned potential proposed each route, and r²SCAN and HSE06 each relaxed its ends and its elastic band, unless a member's note says otherwise. The other hybrids are single points on HSE06's path, and the other functionals on r²SCAN's. Each member has its own lowest route, so the partner atoms can differ, as well as what the series changes. A route has a start and an end. Each is this route's own local minimum, with the reactants or the products side by side, and their lowest form can lie well under it. A site alone was relaxed once from the clean stack's structure, with no search for lower forms. Against 10 measured activation energies of H₂'s reaction with dangling bonds and of the H's loss, with zero-point terms, HSE06 was 0.35 eV off on average (16% of their size). That missed our marks, but beat predicting no change between like cases. The others' mean misses were: HISS 0.36 eV (17%), r²SCAN 0.39 eV (18%). At the Si and Ge of a channel, its barriers counted from H₂ in the gas were on average 0.33 eV too low (21%), and its energies to free an H atom 0.48 eV too high (18%). Some of the measured barriers count from H₂ dissolved in the oxide, which could move that first error by 0.1 eV (6%) either way. Those are all in Si, SiGe, SiC or SiO₂, and no other material's, passivant's or step's energy was checked. On SiO₂ on strained Si₀.₅Ge₀.₅(001): The disorder of so small a cell leaves a built-in field of about 0.5 V/nm in the film, in HSE06, which shifts its levels with depth."}], "members": [{"member": "25%: a dangling bond on Si, backed by two Si and one Ge (a centre of the Pb family), with Si₀.₇₅Ge₀.₂₅", "note": "In r²SCAN another route's start, with the reactants placed otherwise, lies 0.26 eV under this one's, so the barrier from there is that much higher.", "HSE06": 0.85, "HISS": 0.94, "r²SCAN": 0.89, "r²SCAN+rVV10": 0.88, "RPBE": 0.76}, {"member": "50%: a dangling bond on Si, backed by two Si and one Ge (a centre of the Pb family), with Si₀.₅Ge₀.₅", "note": "In r²SCAN another route's start, with the reactants placed otherwise, lies 0.27 eV under this one's, so the barrier from there is that much higher.", "HSE06": 0.85, "HISS": 0.95, "r²SCAN": 0.89, "r²SCAN+rVV10": 0.89, "RPBE": 0.76}], "agreement": {"margin": 0.05, "all methods": {"on_each_member's_sign": {"agree": 2, "disagree": 0}, "on_each_pair's_order": {"agree": 0, "disagree": 0, "too_close_to_tell": 1}}, "HISS against HSE06": {"on_each_member's_sign": {"agree": 2, "disagree": 0}, "on_each_pair's_order": {"agree": 0, "disagree": 0, "too_close_to_tell": 1}, "mean_difference": 0.095, "mean_absolute_difference_as_percent_of_the_mean_size": 11.2, "mean_absolute_difference_in_changes_between_members_as_percent_of_their_mean_size": null}, "r²SCAN against HSE06": {"on_each_member's_sign": {"agree": 2, "disagree": 0}, "on_each_pair's_order": {"agree": 0, "disagree": 0, "too_close_to_tell": 1}, "mean_difference": 0.04, "mean_absolute_difference_as_percent_of_the_mean_size": 4.7, "mean_absolute_difference_in_changes_between_members_as_percent_of_their_mean_size": null}, "r²SCAN+rVV10 against HSE06": {"on_each_member's_sign": {"agree": 2, "disagree": 0}, "on_each_pair's_order": {"agree": 0, "disagree": 0, "too_close_to_tell": 1}, "mean_difference": 0.035, "mean_absolute_difference_as_percent_of_the_mean_size": 4.1, "mean_absolute_difference_in_changes_between_members_as_percent_of_their_mean_size": null}, "RPBE against HSE06": {"on_each_member's_sign": {"agree": 2, "disagree": 0}, "on_each_pair's_order": {"agree": 0, "disagree": 0, "too_close_to_tell": 1}, "mean_difference": -0.09, "mean_absolute_difference_as_percent_of_the_mean_size": 10.6, "mean_absolute_difference_in_changes_between_members_as_percent_of_their_mean_size": null}}}, {"quantity": "the reverse barrier, in eV", "methods_and_checks": [{"for": ["25%: a dangling bond on Si, backed by two Si and one Ge (a centre of the Pb family), with Si₀.₇₅Ge₀.₂₅"], "about": "Plane-wave PAW DFT, with waves that fade out about a cutoff of 510 eV and end at 561, the one k-point (¼, ¼, ¼) and 0.01 eV of Gaussian smearing. A learned potential proposed each route, and r²SCAN and HSE06 each relaxed its ends and its elastic band, unless a member's note says otherwise. The other hybrids are single points on HSE06's path, and the other functionals on r²SCAN's. Each member has its own lowest route, so the partner atoms can differ, as well as what the series changes. A route has a start and an end. Each is this route's own local minimum, with the reactants or the products side by side, and their lowest form can lie well under it. A site alone was relaxed once from the clean stack's structure, with no search for lower forms. Against 10 measured activation energies of H₂'s reaction with dangling bonds and of the H's loss, with zero-point terms, HSE06 was 0.35 eV off on average (16% of their size). That missed our marks, but beat predicting no change between like cases. The others' mean misses were: HISS 0.36 eV (17%), r²SCAN 0.39 eV (18%). At the Si and Ge of a channel, its barriers counted from H₂ in the gas were on average 0.33 eV too low (21%), and its energies to free an H atom 0.48 eV too high (18%). Some of the measured barriers count from H₂ dissolved in the oxide, which could move that first error by 0.1 eV (6%) either way. Those are all in Si, SiGe, SiC or SiO₂, and no other material's, passivant's or step's energy was checked. On SiO₂ on strained Si₀.₇₅Ge₀.₂₅(001): The disorder of so small a cell leaves a built-in field of about 0.5 V/nm in the film, in HSE06, which shifts its levels with depth. The alloy's order has two planes of pure Si and two of half Ge in turn, which a trend with depth will follow. The three planes beside interface 2 have no Ge."}, {"for": ["50%: a dangling bond on Si, backed by two Si and one Ge (a centre of the Pb family), with Si₀.₅Ge₀.₅"], "about": "Plane-wave PAW DFT, with waves that fade out about a cutoff of 510 eV and end at 561, the one k-point (¼, ¼, ¼) and 0.01 eV of Gaussian smearing. A learned potential proposed each route, and r²SCAN and HSE06 each relaxed its ends and its elastic band, unless a member's note says otherwise. The other hybrids are single points on HSE06's path, and the other functionals on r²SCAN's. Each member has its own lowest route, so the partner atoms can differ, as well as what the series changes. A route has a start and an end. Each is this route's own local minimum, with the reactants or the products side by side, and their lowest form can lie well under it. A site alone was relaxed once from the clean stack's structure, with no search for lower forms. Against 10 measured activation energies of H₂'s reaction with dangling bonds and of the H's loss, with zero-point terms, HSE06 was 0.35 eV off on average (16% of their size). That missed our marks, but beat predicting no change between like cases. The others' mean misses were: HISS 0.36 eV (17%), r²SCAN 0.39 eV (18%). At the Si and Ge of a channel, its barriers counted from H₂ in the gas were on average 0.33 eV too low (21%), and its energies to free an H atom 0.48 eV too high (18%). Some of the measured barriers count from H₂ dissolved in the oxide, which could move that first error by 0.1 eV (6%) either way. Those are all in Si, SiGe, SiC or SiO₂, and no other material's, passivant's or step's energy was checked. On SiO₂ on strained Si₀.₅Ge₀.₅(001): The disorder of so small a cell leaves a built-in field of about 0.5 V/nm in the film, in HSE06, which shifts its levels with depth."}], "members": [{"member": "25%: a dangling bond on Si, backed by two Si and one Ge (a centre of the Pb family), with Si₀.₇₅Ge₀.₂₅", "note": "In r²SCAN another route's start, with the reactants placed otherwise, lies 0.26 eV under this one's, so the barrier from there is that much higher.", "HSE06": 0.96, "HISS": 1.05, "r²SCAN": 0.94, "r²SCAN+rVV10": 0.92, "RPBE": 0.83}, {"member": "50%: a dangling bond on Si, backed by two Si and one Ge (a centre of the Pb family), with Si₀.₅Ge₀.₅", "note": "In r²SCAN another route's start, with the reactants placed otherwise, lies 0.27 eV under this one's, so the barrier from there is that much higher.", "HSE06": 0.97, "HISS": 1.06, "r²SCAN": 0.94, "r²SCAN+rVV10": 0.93, "RPBE": 0.83}], "agreement": {"margin": 0.05, "all methods": {"on_each_member's_sign": {"agree": 2, "disagree": 0}, "on_each_pair's_order": {"agree": 0, "disagree": 0, "too_close_to_tell": 1}}, "HISS against HSE06": {"on_each_member's_sign": {"agree": 2, "disagree": 0}, "on_each_pair's_order": {"agree": 0, "disagree": 0, "too_close_to_tell": 1}, "mean_difference": 0.09, "mean_absolute_difference_as_percent_of_the_mean_size": 9.3, "mean_absolute_difference_in_changes_between_members_as_percent_of_their_mean_size": null}, "r²SCAN against HSE06": {"on_each_member's_sign": {"agree": 2, "disagree": 0}, "on_each_pair's_order": {"agree": 0, "disagree": 0, "too_close_to_tell": 1}, "mean_difference": -0.025, "mean_absolute_difference_as_percent_of_the_mean_size": 2.6, "mean_absolute_difference_in_changes_between_members_as_percent_of_their_mean_size": null}, "r²SCAN+rVV10 against HSE06": {"on_each_member's_sign": {"agree": 2, "disagree": 0}, "on_each_pair's_order": {"agree": 0, "disagree": 0, "too_close_to_tell": 1}, "mean_difference": -0.04, "mean_absolute_difference_as_percent_of_the_mean_size": 4.1, "mean_absolute_difference_in_changes_between_members_as_percent_of_their_mean_size": null}, "RPBE against HSE06": {"on_each_member's_sign": {"agree": 2, "disagree": 0}, "on_each_pair's_order": {"agree": 0, "disagree": 0, "too_close_to_tell": 1}, "mean_difference": -0.135, "mean_absolute_difference_as_percent_of_the_mean_size": 14.0, "mean_absolute_difference_in_changes_between_members_as_percent_of_their_mean_size": null}}}, {"quantity": "the reaction energy, in eV", "methods_and_checks": [{"for": ["25%: a dangling bond on Si, backed by two Si and one Ge (a centre of the Pb family), with Si₀.₇₅Ge₀.₂₅"], "about": "Plane-wave PAW DFT, with waves that fade out about a cutoff of 510 eV and end at 561, the one k-point (¼, ¼, ¼) and 0.01 eV of Gaussian smearing. A learned potential proposed each route, and r²SCAN and HSE06 each relaxed its ends and its elastic band, unless a member's note says otherwise. The other hybrids are single points on HSE06's path, and the other functionals on r²SCAN's. Each member has its own lowest route, so the partner atoms can differ, as well as what the series changes. A route has a start and an end. Each is this route's own local minimum, with the reactants or the products side by side, and their lowest form can lie well under it. A site alone was relaxed once from the clean stack's structure, with no search for lower forms. Against 10 measured activation energies of H₂'s reaction with dangling bonds and of the H's loss, with zero-point terms, HSE06 was 0.35 eV off on average (16% of their size). That missed our marks, but beat predicting no change between like cases. The others' mean misses were: HISS 0.36 eV (17%), r²SCAN 0.39 eV (18%). At the Si and Ge of a channel, its barriers counted from H₂ in the gas were on average 0.33 eV too low (21%), and its energies to free an H atom 0.48 eV too high (18%). Some of the measured barriers count from H₂ dissolved in the oxide, which could move that first error by 0.1 eV (6%) either way. Those are all in Si, SiGe, SiC or SiO₂, and no other material's, passivant's or step's energy was checked. On SiO₂ on strained Si₀.₇₅Ge₀.₂₅(001): The disorder of so small a cell leaves a built-in field of about 0.5 V/nm in the film, in HSE06, which shifts its levels with depth. The alloy's order has two planes of pure Si and two of half Ge in turn, which a trend with depth will follow. The three planes beside interface 2 have no Ge."}, {"for": ["50%: a dangling bond on Si, backed by two Si and one Ge (a centre of the Pb family), with Si₀.₅Ge₀.₅"], "about": "Plane-wave PAW DFT, with waves that fade out about a cutoff of 510 eV and end at 561, the one k-point (¼, ¼, ¼) and 0.01 eV of Gaussian smearing. A learned potential proposed each route, and r²SCAN and HSE06 each relaxed its ends and its elastic band, unless a member's note says otherwise. The other hybrids are single points on HSE06's path, and the other functionals on r²SCAN's. Each member has its own lowest route, so the partner atoms can differ, as well as what the series changes. A route has a start and an end. Each is this route's own local minimum, with the reactants or the products side by side, and their lowest form can lie well under it. A site alone was relaxed once from the clean stack's structure, with no search for lower forms. Against 10 measured activation energies of H₂'s reaction with dangling bonds and of the H's loss, with zero-point terms, HSE06 was 0.35 eV off on average (16% of their size). That missed our marks, but beat predicting no change between like cases. The others' mean misses were: HISS 0.36 eV (17%), r²SCAN 0.39 eV (18%). At the Si and Ge of a channel, its barriers counted from H₂ in the gas were on average 0.33 eV too low (21%), and its energies to free an H atom 0.48 eV too high (18%). Some of the measured barriers count from H₂ dissolved in the oxide, which could move that first error by 0.1 eV (6%) either way. Those are all in Si, SiGe, SiC or SiO₂, and no other material's, passivant's or step's energy was checked. On SiO₂ on strained Si₀.₅Ge₀.₅(001): The disorder of so small a cell leaves a built-in field of about 0.5 V/nm in the film, in HSE06, which shifts its levels with depth."}], "members": [{"member": "25%: a dangling bond on Si, backed by two Si and one Ge (a centre of the Pb family), with Si₀.₇₅Ge₀.₂₅", "note": "In r²SCAN another route's start, with the reactants placed otherwise, lies 0.26 eV under this one's, so the barrier from there is that much higher.", "HSE06": -0.11, "HISS": -0.11, "r²SCAN": -0.05, "r²SCAN+rVV10": -0.04, "RPBE": -0.07}, {"member": "50%: a dangling bond on Si, backed by two Si and one Ge (a centre of the Pb family), with Si₀.₅Ge₀.₅", "note": "In r²SCAN another route's start, with the reactants placed otherwise, lies 0.27 eV under this one's, so the barrier from there is that much higher.", "HSE06": -0.11, "HISS": -0.11, "r²SCAN": -0.05, "r²SCAN+rVV10": -0.04, "RPBE": -0.07}], "agreement": {"margin": 0.05, "all methods": {"on_each_member's_sign": {"agree": 0, "disagree": 0, "too_close_to_tell": 2}, "on_each_pair's_order": {"agree": 0, "disagree": 0, "too_close_to_tell": 1}}, "HISS against HSE06": {"on_each_member's_sign": {"agree": 2, "disagree": 0}, "on_each_pair's_order": {"agree": 0, "disagree": 0, "too_close_to_tell": 1}, "mean_difference": 0.0, "mean_absolute_difference_as_percent_of_the_mean_size": 0.0, "mean_absolute_difference_in_changes_between_members_as_percent_of_their_mean_size": null}, "r²SCAN against HSE06": {"on_each_member's_sign": {"agree": 0, "disagree": 0, "too_close_to_tell": 2}, "on_each_pair's_order": {"agree": 0, "disagree": 0, "too_close_to_tell": 1}, "mean_difference": 0.06, "mean_absolute_difference_as_percent_of_the_mean_size": 54.5, "mean_absolute_difference_in_changes_between_members_as_percent_of_their_mean_size": null}, "r²SCAN+rVV10 against HSE06": {"on_each_member's_sign": {"agree": 0, "disagree": 0, "too_close_to_tell": 2}, "on_each_pair's_order": {"agree": 0, "disagree": 0, "too_close_to_tell": 1}, "mean_difference": 0.07, "mean_absolute_difference_as_percent_of_the_mean_size": 63.6, "mean_absolute_difference_in_changes_between_members_as_percent_of_their_mean_size": null}, "RPBE against HSE06": {"on_each_member's_sign": {"agree": 2, "disagree": 0}, "on_each_pair's_order": {"agree": 0, "disagree": 0, "too_close_to_tell": 1}, "mean_difference": 0.04, "mean_absolute_difference_as_percent_of_the_mean_size": 36.4, "mean_absolute_difference_in_changes_between_members_as_percent_of_their_mean_size": null}}}, {"quantity": "the top's height over the separated reactants, with the site neutral, any molecule in the gas and any carrier at the band edge of the material that each member names, in eV", "methods_and_checks": [{"for": ["25%: a dangling bond on Si, backed by two Si and one Ge (a centre of the Pb family), with Si₀.₇₅Ge₀.₂₅"], "about": "Plane-wave PAW DFT, with waves that fade out about a cutoff of 510 eV and end at 561, the one k-point (¼, ¼, ¼) and 0.01 eV of Gaussian smearing. A learned potential proposed each route, and r²SCAN and HSE06 each relaxed its ends and its elastic band, unless a member's note says otherwise. The other hybrids are single points on HSE06's path, and the other functionals on r²SCAN's. Each member has its own lowest route, so the partner atoms can differ, as well as what the series changes. A route has a start and an end. Each is this route's own local minimum, with the reactants or the products side by side, and their lowest form can lie well under it. A site alone was relaxed once from the clean stack's structure, with no search for lower forms. Against 10 measured activation energies of H₂'s reaction with dangling bonds and of the H's loss, with zero-point terms, HSE06 was 0.35 eV off on average (16% of their size). That missed our marks, but beat predicting no change between like cases. The others' mean misses were: HISS 0.36 eV (17%), r²SCAN 0.39 eV (18%). At the Si and Ge of a channel, its barriers counted from H₂ in the gas were on average 0.33 eV too low (21%), and its energies to free an H atom 0.48 eV too high (18%). Some of the measured barriers count from H₂ dissolved in the oxide, which could move that first error by 0.1 eV (6%) either way. Those are all in Si, SiGe, SiC or SiO₂, and no other material's, passivant's or step's energy was checked. On SiO₂ on strained Si₀.₇₅Ge₀.₂₅(001): The disorder of so small a cell leaves a built-in field of about 0.5 V/nm in the film, in HSE06, which shifts its levels with depth. The alloy's order has two planes of pure Si and two of half Ge in turn, which a trend with depth will follow. The three planes beside interface 2 have no Ge."}, {"for": ["50%: a dangling bond on Si, backed by two Si and one Ge (a centre of the Pb family), with Si₀.₅Ge₀.₅"], "about": "Plane-wave PAW DFT, with waves that fade out about a cutoff of 510 eV and end at 561, the one k-point (¼, ¼, ¼) and 0.01 eV of Gaussian smearing. A learned potential proposed each route, and r²SCAN and HSE06 each relaxed its ends and its elastic band, unless a member's note says otherwise. The other hybrids are single points on HSE06's path, and the other functionals on r²SCAN's. Each member has its own lowest route, so the partner atoms can differ, as well as what the series changes. A route has a start and an end. Each is this route's own local minimum, with the reactants or the products side by side, and their lowest form can lie well under it. A site alone was relaxed once from the clean stack's structure, with no search for lower forms. Against 10 measured activation energies of H₂'s reaction with dangling bonds and of the H's loss, with zero-point terms, HSE06 was 0.35 eV off on average (16% of their size). That missed our marks, but beat predicting no change between like cases. The others' mean misses were: HISS 0.36 eV (17%), r²SCAN 0.39 eV (18%). At the Si and Ge of a channel, its barriers counted from H₂ in the gas were on average 0.33 eV too low (21%), and its energies to free an H atom 0.48 eV too high (18%). Some of the measured barriers count from H₂ dissolved in the oxide, which could move that first error by 0.1 eV (6%) either way. Those are all in Si, SiGe, SiC or SiO₂, and no other material's, passivant's or step's energy was checked. On SiO₂ on strained Si₀.₅Ge₀.₅(001): The disorder of so small a cell leaves a built-in field of about 0.5 V/nm in the film, in HSE06, which shifts its levels with depth."}], "members": [{"member": "25%: a dangling bond on Si, backed by two Si and one Ge (a centre of the Pb family), with Si₀.₇₅Ge₀.₂₅", "note": "In r²SCAN another route's start, with the reactants placed otherwise, lies 0.26 eV under this one's, so the barrier from there is that much higher.", "HSE06": 1.08, "HISS": 1.11, "r²SCAN": 0.86, "r²SCAN+rVV10": 0.64, "RPBE": 1.44}, {"member": "50%: a dangling bond on Si, backed by two Si and one Ge (a centre of the Pb family), with Si₀.₅Ge₀.₅", "note": "In r²SCAN another route's start, with the reactants placed otherwise, lies 0.27 eV under this one's, so the barrier from there is that much higher.", "HSE06": 1.08, "HISS": 1.1, "r²SCAN": 0.85, "r²SCAN+rVV10": 0.63, "RPBE": 1.44}], "agreement": {"margin": 0.05, "all methods": {"on_each_member's_sign": {"agree": 2, "disagree": 0}, "on_each_pair's_order": {"agree": 0, "disagree": 0, "too_close_to_tell": 1}}, "HISS against HSE06": {"on_each_member's_sign": {"agree": 2, "disagree": 0}, "on_each_pair's_order": {"agree": 0, "disagree": 0, "too_close_to_tell": 1}, "mean_difference": 0.025, "mean_absolute_difference_as_percent_of_the_mean_size": 2.3, "mean_absolute_difference_in_changes_between_members_as_percent_of_their_mean_size": null}, "r²SCAN against HSE06": {"on_each_member's_sign": {"agree": 2, "disagree": 0}, "on_each_pair's_order": {"agree": 0, "disagree": 0, "too_close_to_tell": 1}, "mean_difference": -0.225, "mean_absolute_difference_as_percent_of_the_mean_size": 20.8, "mean_absolute_difference_in_changes_between_members_as_percent_of_their_mean_size": null}, "r²SCAN+rVV10 against HSE06": {"on_each_member's_sign": {"agree": 2, "disagree": 0}, "on_each_pair's_order": {"agree": 0, "disagree": 0, "too_close_to_tell": 1}, "mean_difference": -0.445, "mean_absolute_difference_as_percent_of_the_mean_size": 41.2, "mean_absolute_difference_in_changes_between_members_as_percent_of_their_mean_size": null}, "RPBE against HSE06": {"on_each_member's_sign": {"agree": 2, "disagree": 0}, "on_each_pair's_order": {"agree": 0, "disagree": 0, "too_close_to_tell": 1}, "mean_difference": 0.36, "mean_absolute_difference_as_percent_of_the_mean_size": 33.3, "mean_absolute_difference_in_changes_between_members_as_percent_of_their_mean_size": null}}}]}